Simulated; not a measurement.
{"formula": "ZrPt", "space_group": "Cmcm", "property": "phonon spectrum", "method": {"name": "harmonic phonons by finite displacements in r²SCAN", "program": "Our DFT code for the forces and phonopy 4.13 for the interpolation, with our own scripts for the force constants and sums", "known_error": "In our tests of r²SCAN, 11 of 136 crystals with a measured structure had an imaginary mode, and in 7 crystals whose lowest mode was at 20i to 73i cm⁻¹, VASP's lay within 9 cm⁻¹ of it."}, "notes": ["The force constants are from frozen waves at 12 distinct wavevectors, on a superlattice that is at least 10 Å across. The softest waves were calculated again with more k-points.", "The electrons are smeared by 0.15 eV, which weakens any anomaly that comes from the Fermi surface.", "The zone's boundary is listed only where a wave doubles the cell.", "In a metal an imaginary mode can depend on the functional: in our test on a compound without moments, one of about 70i cm⁻¹ in r²SCAN was a real 75 in PBEsol.", "The k-points can move a metal's low modes far: in our tests a denser mesh raised one by half in one metal, and made a large imaginary one real in another.", "The dispersion's lines are in the reciprocal axes of the conventional cell, and run from Γ up to the wave that doubles the primitive cell. A point with * is interpolated, which is least sure for the lowest branches, and can make a real mode imaginary.", "A negative frequency is an imaginary one.", "Wavevectors q are in the reciprocal axes of the conventional cell. After ≡ comes the shortest equivalent one.", "The values leave out spin–orbit coupling."], "caution": "Some of these results are doubtful; see the notes after them.", "values": {"has_imaginary_modes": true, "most_imaginary_frequency_cm-1": -19, "most_imaginary_at": "q = (1/2, 0, 1/2)", "highest_frequency_cm-1": 224, "optical_frequencies_at_gamma_cm-1": [90, 119, 133, 134, 138, 146, 155, 183, 191], "frequencies_at_zone_boundary_cm-1": {"q = (1/2, 1/2, 1/2)": [-18, -18, 86, 86, 122, 122, 155, 155, 175, 175, 201, 201], "q = (1, 0, 0) ≡ (0, 1, 0)": [46, 63, 70, 89, 111, 125, 136, 148, 162, 170, 188, 194], "q = (1/2, 1/2, 0)": [70, 89, 95, 107, 120, 131, 149, 153, 163, 176, 213, 224], "q = (1, 0, 1/2) ≡ (0, 1, 1/2)": [91, 91, 100, 100, 119, 119, 135, 135, 151, 151, 216, 216], "q = (0, 0, 1/2)": [93, 93, 95, 95, 126, 126, 153, 153, 165, 165, 195, 195]}, "dispersion_cm-1": {"(ζ, 0, 0)": {"ζ = 0": [0, 0, 0, 90, 119, 133, 134, 138, 146, 155, 183, 191], "ζ = 1/4*": [43, 64, 76, 98, 127, 129, 137, 144, 172, 173, 174, 197], "ζ = 1/2": [79, 83, 88, 103, 130, 130, 144, 155, 160, 177, 211, 224], "ζ = 3/4*": [76, 84, 85, 108, 112, 128, 150, 159, 162, 168, 194, 202], "ζ = 1": [46, 63, 70, 89, 111, 125, 136, 148, 162, 170, 188, 194]}, "(0, ζ, 0)": {"ζ = 0": [0, 0, 0, 90, 119, 133, 134, 138, 146, 155, 183, 191], "ζ = 1/4*": [12, 21, 38, 87, 116, 132, 134, 147, 148, 154, 181, 192], "ζ = 1/2": [25, 42, 72, 81, 108, 132, 135, 151, 152, 164, 178, 193], "ζ = 3/4*": [38, 60, 70, 97, 98, 129, 136, 149, 158, 174, 180, 195], "ζ = 1": [46, 63, 70, 89, 111, 125, 136, 148, 162, 170, 188, 194]}, "(0, 0, ζ)": {"ζ = 0": [0, 0, 0, 90, 119, 133, 134, 138, 146, 155, 183, 191], "ζ = 1/8*": [25, 31, 46, 92, 120, 129, 136, 144, 153, 156, 183, 190], "ζ = 1/4*": [49, 59, 84, 96, 122, 123, 141, 156, 157, 163, 186, 188], "ζ = 3/8*": [72, 81, 99, 105, 117, 127, 147, 156, 164, 165, 191, 192], "ζ = 1/2": [93, 93, 95, 95, 126, 126, 153, 153, 165, 165, 195, 195]}}, "density_of_states": {"bin_width_cm-1": 20, "percent_of_modes": [0, 2, 4, 8, 16, 6, 16, 16, 13, 10, 7, 0], "percent_imaginary": 0.3}, "mean_frequency_cm-1": null, "zero_point_energy_meV_per_atom": null, "vibrational_entropy_J_per_K_mol_atoms": null, "isochoric_heat_capacity_J_per_K_mol_atoms": null}, "structure": {"cell": {"a": 3.441, "b": 10.397, "c": 4.28}, "sites": [["Zr", "4c", 0, 0.1411, 0.25], ["Pt", "4c", 0, 0.4077, 0.25]], "relaxed_in": "r²SCAN", "starting_structure": "a calculated one from the Materials Project"}, "ground_state": {"method": "r²SCAN", "program": "our DFT code", "energy_above_hull_meV_per_atom": 0, "magnetic_order": "none"}, "notes_on_the_results": {"notes": ["There are imaginary modes at 2 of the 12 wavevectors that were calculated. The lowest calculated mode is 19i cm⁻¹ at q = (1/2, 0, 1/2). It has 74% of its kinetic energy on Pt and 26% on Zr. Pt moves furthest. So the crystal, as calculated, would probably distort at 0 K, unless zero-point motion prevents it. Heat can make such a structure stable, which harmonic phonons can't show.", "The sums over the modes don't count as values, since they need every mode to be real. With every imaginary mode, which is 0.3% of all, taken as a real one of the same size, the sums over the zone give a mean frequency of 132 cm⁻¹, a zero-point energy of 24.5 meV per atom, and at 298 K an entropy of 38.8 and a heat capacity of 24.0 J/(K·mol of atoms)."]}, "run_times": {"this_property": ["Our DFT code, r²SCAN single point (4 atoms, 2,304 k-points): 22 s on 4 vCPUs (AMD EPYC).", "Our DFT code, r²SCAN single point, 48 runs: from 22 s (4 atoms, 2,304 k-points) to 3.6 min (16 atoms, 576 k-points) on 16 vCPUs (AMD EPYC), summing to 67 min.", "phonopy, phonon spectrum and thermal properties from given force constants (4 atoms): 2 s on 4 vCPUs (Intel Xeon).", "phonopy, phonon density of states from given force constants (4 atoms): 2 s on 4 vCPUs (Intel Xeon).", "phonopy, phonon dispersion from given force constants (4 atoms): 1 s on 4 vCPUs (Intel Xeon).", "Together these used 18 vCPU-hours."]}}